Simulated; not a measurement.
{"formula": "V3Ga2Al", "space_group": "Cmmm", "property": "magnetic ground state among collinear orders", "method": {"name": "r²SCAN", "program": "dft", "known_error": "On metals of V to Ni other than oxides and halides in our tests, it told rightly whether a magnet has a net moment or is an antiferromagnet in 82 of 96, made strong magnets' net moments 14% too large on average, and gave moments to 13 of 22 that have no magnetic order. Its competing phases and elements may have used any of our builds. Put on one zero, their energies agreed within 0.13 meV per atom in nine of ten, but about one magnetic run in fifty ended in another state."}, "notes": ["The moments are spins alone, and a site's is that within a sphere whose radius is about 0.4 of its atom's shortest bond.", "A label such as V1 counts that element's sites, in the structure's order.", "Plain r²SCAN's moments in the antiferromagnetic metals that we tested were about right where the measured ones are large, but 1 to 2 μB too high where those are about 2 μB or less. Plain r²SCAN also gives moments, small or large, to many metals that have no magnetic order.", "r²SCAN's large moments on V made several metals' volumes over 5% too large in our tests."], "caution": "Some of these results are doubtful; see the notes after them.", "structure": {"cell": {"a": 3.843, "b": 11.618, "c": 3.885}, "sites": [["V", "2a", 0, 0, 0], ["V", "4i", 0, 0.3324, 0], ["Ga", "4j", 0, 0.1656, 0.5], ["Al", "2c", 0.5, 0, 0.5]], "relaxed_in": "r²SCAN", "starting_structure": "a calculated one from the Alexandria database"}, "values": {"magnetic_order": "antiferromagnetic", "kind_of_order_is_decided_in_this_method": true, "net_moment_μB_per_formula_unit": 0.0, "site_moments_μB": {"V1": [1.72, -1.72], "V2": [1.74, -1.74]}, "list_of_orders": [{"order": "the ground state's order (spins opposed in all of the V2–V2 pairs at 2.71 Å, none of the V1–V1 pairs at 3.84 Å and all at 3.88 Å)", "energy_meV_per_magnetic_atom": -132}, {"order": "spins opposed in all of the V2–V2 pairs at 2.71 Å, none of the V1–V1 pairs at 3.84 Å and none at 3.88 Å (1.2 μB on V)", "energy_meV_per_magnetic_atom": -29}, {"order": "no moments", "energy_meV_per_magnetic_atom": 0}]}, "ground_state": {"method": "r²SCAN", "program": "dft", "energy_above_hull_meV_per_atom": 9}, "notes_on_the_results": {"notes": ["By their coarse meshes of k-points, the list's energies can be several meV off.", "Spins are opposed in all of the V2–V2 pairs at 2.71 Å and in all of the V1–V2 pairs at 2.74 Å.", "This is the lowest state found from 20 collinear starts. The list's distances and energies, per V, are from rougher runs with fewer k-points, on one structure close to the final one. With the two compared states relaxed and with the full k-points, this state lies 75 meV per V below the state without moments."]}}